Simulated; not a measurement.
{"formula": "SrGa2Si2O8", "space_group": "C2/c", "property": "spin–orbit splittings at the band edges", "method": {"name": "r²SCAN with spin–orbit coupling", "program": "dft", "known_error": "In our tests on 11 semiconductors with no atom heavier than tellurium, r²SCAN's split-off energies were typically 5% under the measured ones (in Carrier and Wei, arXiv:cond-mat/0403409), while its gaps are usually too narrow, and its spin splittings have had only one test against measurement (Sakano et al., arXiv:1205.3005)."}, "notes": ["The bands, and so the gap, were made self-consistent with spin–orbit coupling, with no atom moved.", "The crystal has an inversion, which with time reversal keeps every level twofold, so no band's spins are split.", "Coordinates of k are in the reciprocal axes of the conventional cell.", "The remaining notes are on the crystal's structure and ground state.", "A real form can lie above another if it is made at high pressure or temperature. DFT can also misrank two forms, as r²SCAN puts rutile above anatase, and hcp Co above bcc.", "The gap in r²SCAN is typically 20 to 30% too narrow, by our tests."], "caution": "The crystal's structure or ground state is in some doubt; see the notes after the results.", "structure": {"cell": {"a": 13.253, "b": 13.169, "c": 8.504, "beta": 99.93}, "sites": [["Sr", "8f", 0.1842, 0.2463, 0.1993], ["Ga", "8f", 0.0799, 0.3735, 0.5242], ["Ga", "8f", 0.1301, 0.0713, 0.8804], ["Si", "8f", 0.0792, 0.1396, 0.508], ["Si", "8f", 0.1444, 0.4215, 0.9021], ["O", "8f", 0.0439, 0.1339, 0.9973], ["O", "8f", 0.059, 0.3743, 0.9977], ["O", "8f", 0.1076, 0.2503, 0.4405], ["O", "8f", 0.1189, 0.0647, 0.3795], ["O", "8f", 0.1356, 0.4568, 0.392], ["O", "8f", 0.1414, 0.1267, 0.6884], ["O", "8f", 0.1474, 0.3712, 0.729], ["O", "8f", 0.2503, 0.3751, 0.0061]], "relaxed_in": "r²SCAN", "starting_structure": "a measured one from the Crystallography Open Database"}, "values": {"r²SCAN_gap_without_the_coupling_eV": 4.67, "r²SCAN_gap_with_the_coupling_eV": 4.67, "valence_top_at": "zone-boundary point k = (0, 1, 0)", "conduction_bottom_at": "Γ", "valence_spin_splitting_meV": 0, "valence_spin_splitting_coefficient_α_eV_Å": 0, "conduction_spin_splitting_meV": 0, "conduction_spin_splitting_coefficient_α_eV_Å": 0}, "ground_state": {"method": "r²SCAN", "program": "dft", "energy_above_hull_meV_per_atom": 19, "magnetic_order": "none"}, "notes_on_the_results": {"notes": ["Without the coupling, neither edge is a threefold level that lies clear of the other bands, so no split-off energy is given.", "The remaining notes are on the crystal's structure and ground state.", "The crystal lies 19 meV per atom above another structure of this formula, one from the Materials Project in space group P2_1/c."]}, "run_times": {"this_property": ["r²SCAN+SOC single point with band energies (52 atoms, 18 k-points, with a search for the band edges over many further k-points): 72 s on 16 vCPUs (AMD EPYC)."]}}